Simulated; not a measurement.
{"formula": "Ca2Cu(AsO4)2·2H2O", "space_group": "P2_1/c", "property": "a calculation that gave no result", "of": {"calculation": "Bader's analysis"}, "method": {"name": "Bader's analysis, for the crystal as relaxed in r²SCAN+U (U = 3 eV on Cu)", "program": "dft"}, "notes": ["The remaining notes are on the crystal's structure and ground state.", "In our tests on ten oxides and oxychlorides of divalent Cu, the gap in r²SCAN with a U missed measured ones by 0.4 eV on average, and was from 1.0 too narrow to 0.4 too wide.", "r²SCAN+U can choose the wrong magnetic order, or give one to a crystal that really has none."], "caution": "The crystal's structure or ground state is in some doubt; see the notes after the results.", "structure": {"cell": {"a": 5.88, "b": 12.785, "c": 5.739, "beta": 110}, "sites": [["Ca", "4e", 0.4352, 0.1226, 0.7885], ["Cu", "2a", 0, 0, 0], ["H", "4e", 0.0881, 0.206, 0.0132], ["H", "4e", 0.2863, 0.1436, 0.2161], ["As", "4e", 0.2288, 0.6217, 0.0446], ["O", "4e", 0.0447, 0.1761, 0.5223], ["O", "4e", 0.1754, 0.136, 0.0443], ["O", "4e", 0.2402, 0.5378, 0.8156], ["O", "4e", 0.3055, 0.5541, 0.3134], ["O", "4e", 0.4527, 0.7063, 0.0487]], "relaxed_in": "r²SCAN+U (U = 3 eV on Cu)", "starting_structure": "a measured one from the Crystallography Open Database"}, "ground_state": {"method": "r²SCAN+U", "program": "dft", "energy_above_hull_meV_per_atom": 0, "magnetic_order": "ferromagnetic", "kind_of_order_is_decided_in_this_method": false}, "notes_on_the_results": {"notes": ["The DFT code has no result, since this run didn't finish.", "The remaining notes are on the crystal's structure and ground state.", "The magnetic order is undecided, since the lowest states are too close to rank with confidence."]}, "run_times": {"this_calculation": ["r²SCAN+U single point with Bader charges, stopped by an error, 3 runs (38 atoms, 96 k-points, spin-polarised): 2.4 to 5.8 min each on 16 vCPUs (AMD EPYC), summing to 11 min."]}}